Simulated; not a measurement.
{"formula": "In2GaF6", "space_group": "C2/m", "property": "optical response and colour of a metal", "method": {"name": "r²SCAN", "program": "dft", "known_error": "In our tests on 21 metals, its reflectance near 633 nm missed the measured one by 4 percentage points in the median, but by 19 to 28 in copper, TiN and AuAl₂, and in an earlier test by 38 in VN."}, "notes": ["The spectrum is that of independent particles, without local fields or spin–orbit coupling. The free electrons' damping isn't calculated, but taken as 0.1 eV. The transitions between bands are smeared by 0.1 eV, and their lifetimes, which would smooth peaks and dips, are left out.", "The lowest plasmon is taken as the first energy at which ε₁ rises through zero with an ε₂ under 2, or under 5 if that zero is sharp. The strongest peak of energy loss can lie far higher."], "caution": "Some of these results are doubtful; see the notes after them.", "values": {"unscreened_plasma_energy_of_free_electrons_eV": 3.02, "least_unscreened_plasma_energy_over_polarisations_eV": 0.42, "polarisation_of_plasmon_and_onset": "in the direction in which the crystal conducts best", "lowest_plasmon_eV": 3.03, "interband_onset_eV": 7.29, "width_of_clear_window_above_plasmon_eV": 4.27, "reflectance_percent": {"450 nm": 24, "550 nm": 37, "633 nm": 37, "650 nm": 37}, "permittivity_at_633_nm": {"ε1": 0.78, "ε2": 0.12}, "interband_ε2": {"0.5 eV": 0.0, "0.75 eV": 0.0, "1 eV": 0.0, "1.25 eV": 0.0, "1.5 eV": 0.0, "2 eV": 0.0, "3 eV": 0.36, "5 eV": 0.48}, "colour_CIELAB": {"L*": 67, "a*": -7, "b*": 16, "C*": 17}, "sunlight_absorbed_by_an_opaque_piece_percent": 66, "daylight_through_a_10_nm_film_percent": 88, "width_of_hyperbolic_range_eV": 2.48, "absorption_of_a_small_sphere_in_water_um2_per_um3": {"400 to 700 nm": 28, "700 to 1350 nm": 1.2}, "mean_interband_ε2_from_800_to_2500_nm": 0.0}, "structure": {"cell": {"a": 7.993, "b": 7.239, "c": 4.847, "beta": 112.47}, "sites": [["In", "4i", 0.3728, 0, 0.6585], ["Ga", "2a", 0, 0, 0], ["F", "4i", 0.1417, 0, 0.7678], ["F", "8j", 0.159, 0.1755, 0.2564]], "relaxed_in": "r²SCAN", "starting_structure": "a calculated one from the Alexandria database"}, "ground_state": {"method": "r²SCAN", "program": "dft", "energy_above_hull_meV_per_atom": 16, "magnetic_order": "none"}, "notes_on_the_results": {"notes": ["A reflectance is a flat surface's at normal incidence, and the colour is that of its mirror reflection in daylight. They and ε are means over polarisations. The film is free-standing, and the sunlight is AM1.5G. The sphere is far smaller than the wavelength, and a value for a range is a mean over photon energy.", "The crystal is so anisotropic that the film is calculated from the whole tensor of ε, and not from its mean. The film's value is the daylight that passes through flat grains which are much wider than the wavelength, averaged over all their orientations, for unpolarised light that falls face on. A single crystal 10 nm thick would pass 62 to 98%, depending on its orientation. A film whose grains are far smaller than its thickness would pass 81%, by Bruggeman's effective medium. We haven't tested either model of the grains against a measured film, and grains of a size between them can give a value outside both.", "The free electrons' plasma energy is 3.02 eV (5.2 along c, 0.5 along b and 0.4 perpendicular to the bc plane). The plasmon is given for light polarised in the direction in which the crystal conducts best. With the transitions between bands, the lowest plasmon lies at 3.03 eV, where that polarisation's ε₁ rises through zero and ε₂, with the free electrons' part, is 0.71.", "Up to 8 eV, the mean ε₂ of the transitions between bands has local peaks of 1.1 at 4.3 eV and 4.2 at 6.0 eV. For light polarised in the direction in which the crystal conducts best, the ε₂ of the transitions between bands first reaches 1 at 7.29 eV. It stays under 1 from the plasmon up to 7.29 eV, which is a clear window of 4.27 eV.", "At 633 nm, by axis, ε is −4.4 + 0.36i along c, 3.2 + 0.00i along b and 3.6 + 0.00i perpendicular to the bc plane. Depending on the polarisation, the reflectance runs from 8 to 94%, a contrast of 86 points.", "Between 0.5 and 5 eV, a small sphere of it in water absorbs with its most prominent peak at 2.09 eV, where its cross-section for each volume is 253 μm² per μm³ and ε is −3.5 + 0.29i for the polarisation that absorbs most. The sphere's plasmon needs ε₁ near −3.5 and a small ε₂.", "From 0.3 eV, the lowest energy that is looked at, to 2.78 eV the crystal is hyperbolic: ε₁ is negative for one polarisation and positive for another, and in both larger in size than ε₂. The loss matters least at 1.83 eV, where ε is −5.4 + 0.44i along c and 3.5 + 0.00i perpendicular to the bc plane. Its upper end is set by the negative ε₁, and just beyond it ε is −0.41 + 0.43i at 4° from c.", "Its free electrons move almost only along one direction. Such a metal often opens a gap by a Peierls distortion, which needs a larger cell or less symmetry than the relaxation allows.", "The remaining notes are on the crystal's structure and ground state.", "The crystal's relaxation moved far from the starting structure.", "In our runs, under 1% of the halogen-rich crystals that began from a measured structure were metals without moments. So the real crystal may distort, split its valences or take moments, and have a gap, though HSE06 seldom opened one in such a metal's own structure."]}, "run_times": {"this_property": ["r²SCAN single point with independent-particle optics (9 atoms, 486 k-points, 82 bands, k·p interpolation between the k-points): 65 s on 4 vCPUs (AMD EPYC)."]}}